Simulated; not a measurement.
{"formula": "NiAgZn2", "space_group": "P4/mmm", "property": "plasma frequency and Fermi velocity", "method": {"name": "r²SCAN", "program": "The DFT code and BoltzTraP2 26.3.1", "known_error": "In our tests on 28 metals, its plasma frequencies missed the measured ones by 13% in the median and were mostly too high, most of all in the magnets Fe and FeSn, at 1.7 and 2.6 times the measured."}, "notes": ["BoltzTraP2 interpolated the bands from 355 irreducible k-points. The sums over the Fermi surface are at 300 K, without spin–orbit coupling. The plasma frequency is Drude's, unscreened. All electrons are taken to have one mean free path λ, which isn't calculated. Correlations that make electrons heavier are left out.", "These are the figures of the magnetic order that is given, and can change much with that order."], "caution": "The crystal's structure or ground state is in some doubt; see the notes after the results.", "structure": {"cell": {"a": 2.793, "c": 6.961}, "sites": [["Ni", "1a", 0, 0, 0], ["Ag", "1b", 0, 0, 0.5], ["Zn", "2h", 0.5, 0.5, 0.216]], "relaxed_in": "r²SCAN", "starting_structure": "a calculated one from the Alexandria database"}, "values": {"plasma_frequency_eV": 7.55, "rms_fermi_velocity_1e5_m_per_s": 9.69, "resistivity_times_mean_free_path_1e-16_ohm_m2": 9.02, "lowest_plasma_frequency_eV": 6.99, "highest_plasma_frequency_eV": 8.55, "resistivity_times_mean_free_path_along_best_axis_1e-16_ohm_m2": 7.91, "resistivity_times_mean_free_path_along_worst_axis_1e-16_ohm_m2": 9.7, "spin_polarisation_of_current_percent": 16}, "ground_state": {"method": "r²SCAN", "program": "dft", "energy_above_hull_meV_per_atom": 31, "magnetic_order": "ferromagnetic", "kind_of_order_is_decided_in_this_method": false}, "notes_on_the_results": {"notes": ["The plasma frequency is 6.99 eV in the ab plane and 8.55 along c, with a root mean square of 7.55.", "The resistivity times λ is 9.70 × 10⁻¹⁶ Ω m² in the ab plane and 7.91 along c, with a harmonic mean of 9.02.", "The mean plasma frequency is 5.74 eV for the majority spin and 4.90 eV for the minority spin, which add in squares. In these sums the two spins have 0.17 and 0.15 states per eV and atom, with root-mean-square velocities of 10.1 and 9.25 × 10⁵ m/s. With one relaxation time, the current's spin polarisation is 16%, in favour of the majority spin.", "The remaining notes are on the crystal's structure and ground state.", "The magnetic order is undecided, since the lowest states are too close to rank with confidence. DFT often gives a metal weak moments that the real one lacks, so this one's may not be real."]}, "run_times": {"this_property": ["r²SCAN single point with band energies, 3 runs (4 atoms, 3,888 k-points, spin-polarised): from 12 s (bands at 140 k-points) to 14 s (bands at 320 k-points) on 16 vCPUs (AMD EPYC), summing to 38 s.", "BoltzTraP2, band interpolation and Boltzmann transport, 2 runs (4 atoms, 9 bands): 9 s (140 irreducible k-points) and 14 s (355 irreducible k-points) on 4 vCPUs (AMD EPYC).", "Together these used 12 vCPU-minutes."]}}